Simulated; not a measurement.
{"formula": "Rb2Bi2S3F2", "space_group": "C2/m", "property": "refractive index and optical absorption", "method": {"name": "r²SCAN+rVV10 by independent particles, moved to HSE06's gap, without excitons, local fields, phonons or spin–orbit coupling", "program": "dft", "known_error": "In our tests on 54 crystals with direct gaps over 1.2 eV, it missed the refractive index measured below the gap by 3% on average, while Abbe numbers were about a quarter too high, and absorption near the edge was often only half the measured."}, "notes": ["If p, d or f levels of Bi form a band edge, spin–orbit coupling mixes them, which can shrink the spread between polarisations.", "The onsets share the error of HSE06's gap. In our tests on 56 compounds of Tl, Pb or Bi, HSE06 without spin–orbit coupling missed the measured gap by 0.5 eV on average, and was usually too wide.", "Coordinates of k are in the reciprocal axes of the conventional cell.", "The remaining notes are on the crystal's structure and ground state.", "Without spin–orbit coupling, the gap in r²SCAN+rVV10 of a compound of Pb, Bi or Po can be far wider than the real one, as it is in PbTe and Bi₂Te₃.", "With spin–orbit coupling a gap in r²SCAN+rVV10 is usually too narrow, so it needn't be nearer the real one than the gap without."], "caution": "Some of these results are doubtful; see the notes after them.", "structure": {"cell": {"a": 13.872, "b": 4.01, "c": 9.614, "beta": 123.61}, "sites": [["Rb", "4i", 0.0872, 0, 0.4032], ["Bi", "4i", 0.3265, 0, 0.9052], ["S", "2a", 0, 0, 0], ["S", "4i", 0.3391, 0, 0.2221], ["F", "4i", 0.3113, 0, 0.6628]], "relaxed_in": "r²SCAN+rVV10", "starting_structure": "a calculated one, made by putting other elements into a structure from the Materials Project or the Crystallography Open Database and relaxing it with the learned potential PET-OMat"}, "values": {"refractive_index_at_long_wavelengths": 2.64, "electronic_permittivity": 6.98, "refractive_index_at_589_nm": 3.09, "refractive_index_at_589_nm_by_polarisation": {"at 14° from c": 2.28, "at 19° from a": 3.39, "along b": 3.47}, "birefringence_at_long_wavelengths": 0.75, "birefringence_at_589_nm": 1.193, "abbe_number": null, "onset_of_direct_absorption_at_1_per_μm_eV": 2.16, "onset_above_band_gap_eV": 0.03, "onset_of_direct_absorption_at_10_per_μm_eV": 2.9, "direct_absorption_at_589_nm_per_μm": 0, "efficiency_of_an_ideal_solar_cell_0.5_μm_thick_by_direct_absorption_percent": 18.7}, "ground_state": {"method": "r²SCAN+rVV10", "program": "dft", "energy_above_hull_meV_per_atom": 0, "magnetic_order": "none"}, "notes_on_the_results": {"notes": ["Every transition is moved up by 0.31 eV, which makes the least direct gap 2.13 eV, as in HSE06. That is also its band gap.", "The transition across r²SCAN+rVV10's least direct gap, at the zone-boundary point k = (1, 0, 0), is allowed: its Kane energy 2|p|²/m is 1.70 eV, as a mean over polarisations.", "Some polarisation reaches 1 per μm at 2.13 eV, and at 3.14 eV all of them do, a spread of 1.01 eV. The first polarisation lies at 13° from a and the last at 12° from c, 82° apart.", "Up to 9 eV, the mean ε₂, smoothed by 0.1 eV, has peaks of 13 at 3.4 eV, 6.9 at 5.6 eV and 2.9 at 7.2 eV.", "The mean index rises by 0.3923 from 656 to 486 nm, for an Abbe number of 5.4, which doesn't count, since the crystal absorbs at or near those wavelengths.", "Sunlight (AM1.5G) offers 11.9 mA/cm² above the band gap of 2.13 eV, of which a film 500 nm thick on a mirror, with no reflection at its front, absorbs 11.1. With only the radiative loss of a perfect absorber with that gap, a film's efficiency would be 18.7%.", "Spin–orbit coupling, which is left out, narrows the least direct gap by 0.75 eV, and may move the onsets by as much. The absorption at 589 nm could then be much stronger. A solar cell's efficiency could be far from this one."]}, "run_times": {"this_property": ["HSE06 single point with band energies (9 atoms, 54 k-points, bands at 5 k-points): 14 s on 16 vCPUs (Intel Xeon).", "r²SCAN+rVV10 single point with independent-particle optics (9 atoms, 81 k-points, 82 bands, k·p interpolation between the k-points): 46 s on 4 vCPUs (Intel Xeon).", "r²SCAN+rVV10 single point with independent-particle optics (9 atoms, 81 k-points, 1 k-point for the optics, 17 empty bands): 30 s on 4 vCPUs (Intel Xeon).", "Together these used 8.8 vCPU-minutes."]}}